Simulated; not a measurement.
{"formula": "PdIrO4", "space_group": "P2/m", "property": "relaxed structure and formation energy", "method": {"name": "r²SCAN", "program": "Our DFT code, and our DFT code for spin–orbit coupling, in r²SCAN's locally collinear form", "known_error": "On oxides and halides in our tests, it missed measured formation enthalpies by 0.07 eV per atom and volumes by 1% on average. Its competing phases and elements may have used one too. Put on one zero, their energies agreed within 0.13 meV per atom in nine of ten, but about one magnetic run in fifty ended in another state."}, "notes": ["A learned potential took the relaxation's first steps, and DFT finished it. No distortion of lower symmetry was looked for, except any that an order of spins or orbitals brings, so the crystal may be unstable against one.", "The values with spin–orbit coupling rest on a further run, with no atom moved and the spins started along c. All the others leave it out. In our tests on six compounds, our DFT code and VASP differed by 0.01 eV per atom on average in the coupling's effect on the formation energy.", "The hull is built from a list of measured and predicted phases of these elements, in the same method. Most of those were relaxed by a learned potential and then loosely by DFT, which in a few left the potential's cell as it was.", "In our tests the cohesive energies of 22 transition metals missed by 0.4 eV per atom on average, and a compound carries its elements' errors in proportion.", "A label such as O1 counts that element's sites, in the structure's order.", "The formation energy is relative to fcc Pd (ferromagnetic in r²SCAN, unlike the real metal; the moments lower that metal by about 10 meV per Pd atom), fcc Ir and O₂ molecules.", "Without a U, r²SCAN can turn an insulating oxide or halide with moments into a metal.", "The magnetic orders were compared without spin–orbit coupling, which is strong on Ir, and can change which is lowest.", "r²SCAN can give a metal moments that are too large, or that the real one lacks, and can choose the wrong order."], "caution": "Some of these results are doubtful; see the notes after them.", "values": {"formation_energy_eV_per_atom": -0.719, "energy_above_hull_meV_per_atom": 0, "cohesive_energy_eV_per_atom": 4.48, "band_gap_eV": 0.0, "states_at_fermi_level_per_eV_per_atom": 0.18, "unenhanced_sommerfeld_coefficient_mJ_per_K2_per_mol_of_atoms": 0.43, "density_g_per_cm3": 9.41, "volume_Å3_per_atom": 10.67, "magnetic_order": "antiferromagnetic", "kind_of_order_is_decided_in_this_method": true, "net_moment_μB_per_formula_unit": 0.0, "formation_energy_with_spin_orbit_eV_per_atom": -0.734, "band_gap_with_spin_orbit_eV": 0.0, "states_at_fermi_level_with_spin_orbit_per_eV_per_atom": 0.23, "dimensions_of_bonding": 3, "is_polar": false, "nearest_neighbours_Å": {"Ir–O": 1.92, "Pd–O": 2.0}, "neighbours": {"Pd": "6 O (2 at 2.00 and 4 at 2.03 Å) [PdO₆ octahedron, angles 78 to 102°]", "Ir": "6 O (2 at 1.92 and 4 at 1.99 Å) [IrO₆ octahedron, angles 75 to 105°]", "O1": "2 Ir at 1.99 Å and 1 Pd at 2.00 Å", "O2": "1 Ir at 1.92 Å and 2 Pd at 2.03 Å"}, "shortest_distances_of_other_pairs_Å": {"Pd–Pd": 3.16, "Ir–Ir": 3.16, "Pd–Ir": 3.54}, "lowest_mixture_of_other_formulas": [{"formula": "IrO2", "space_group": "P4_2/mnm", "share_of_atoms": 0.5, "formation_energy_eV_per_atom": -0.949, "structure_is_from": "the Materials Project"}, {"formula": "PdO2", "space_group": "Pnnm", "share_of_atoms": 0.5, "formation_energy_eV_per_atom": -0.449, "structure_is_by_analogy": true}], "energy_above_that_mixture_meV_per_atom": -20}, "structure": {"cell": {"a": 4.431, "b": 3.162, "c": 4.568, "beta": 90.34}, "sites": [["Pd", "1a", 0, 0, 0], ["Ir", "1h", 0.5, 0.5, 0.5], ["O", "2m", 0.2841, 0, 0.6617], ["O", "2n", 0.2284, 0.5, 0.1719]], "relaxed_in": "r²SCAN", "before_relaxation": {"source": "a calculated one, made by putting other elements into a structure from the Materials Project or the Crystallography Open Database and relaxing it with the learned potential PET-OMat", "space_group": "Cmmm", "cell": {"a": 6.434, "b": 6.497, "c": 3.199}, "sites": [["Pd", "2a", 0, 0, 0], ["Ir", "2c", 0.5, 0, 0.5], ["O", "4h", 0.2013, 0, 0.5], ["O", "4i", 0, 0.3126, 0]]}}, "notes_on_the_results": {"notes": ["The states at the Fermi level are averaged over about 0.1 eV. Its bands overlap so little that this average may be what gives it most of them, so they and the Sommerfeld coefficient are only rough.", "The crystal's relaxation began in space group Cmmm with 6 atoms in the primitive cell, and didn't keep that symmetry.", "Through its 6 O, Pd shares edges with 2 Pd, and corners with 8 Ir. Through its 6 O, Ir shares edges with 2 Ir, and corners with 8 Pd.", "Another structure of this formula, one from Alexandria in space group I4_1md, lies 16 meV per atom above the crystal.", "The relaxed crystal is itself among the listed phases, one from our own calculations.", "Against the structure on which the magnetic orders were first compared, the lowest one's relaxation strains the crystal by up to 1.6% and shifts atoms by up to 0.18 Å.", "It has no gap, as the valence and conduction bands overlap, by at least 0.14 eV.", "With spin–orbit coupling it has no gap, as the valence and conduction bands overlap by at least 0.06 eV. Without it there is none, as they overlap by at least 0.14 eV. The two overlaps come from different k-points, so a change in them needn't all be the coupling's.", "The spins' common axis was held where it started, and another may be lower in energy.", "With spin–orbit coupling, Ir's spin density can point many ways within each atom, and r²SCAN has no unique form for that. The run with it takes the locally collinear form, which follows the spin's direction at each point. The gap and Ir's spin can depend strongly on that choice, and on the code. The projected form, which is our DFT code's default and takes only the spin along one axis, tends to give narrower gaps, and the multicollinear form wider ones. None is known to be the most accurate. We haven't tested this form's energies or densities of states against another code."]}, "run_times": {"relaxation_and_ground_state": ["The learned potential PET-MAD, first guess at the structure, which DFT may not use (6 atoms): 18 s on 4 vCPUs (Intel Xeon).", "Our DFT code, r²SCAN single point, 16 runs: from 4 s (6 atoms, 448 k-points, light settings) to 49 s (12 atoms, 640 k-points, spin-polarised) on 4 vCPUs, summing to 4.9 min.", "Our DFT code, r²SCAN single point (24 atoms, 128 k-points, spin-polarised, light settings): 4 s on one H100 GPU.", "Our DFT code, r²SCAN single point (24 atoms, 128 k-points, spin-polarised, light settings): 12 s on 16 vCPUs (AMD EPYC).", "Our DFT code, r²SCAN relaxation (6 atoms, 600 k-points, spin-polarised, 5 steps): 15 s on 4 vCPUs (AMD EPYC 9R45).", "Our DFT code, r²SCAN relaxation, 2 runs (spin-polarised): 22 s (6 atoms, 1,280 k-points, 4 steps) and 32 s (12 atoms, 256 k-points, 8 steps) on 16 vCPUs.", "Our DFT code, r²SCAN relaxation (12 atoms, 640 k-points, spin-polarised, 4 steps): 4 s on one H100 GPU.", "Our DFT code, r²SCAN single point with band energies, 2 runs (12 atoms, 640 k-points, spin-polarised): 21 s (bands at 45 k-points) and 37 s (bands at 468 k-points) on 16 vCPUs (AMD EPYC).", "Our DFT code, r²SCAN single point with band energies (12 atoms, 640 k-points, bands at 30 k-points, spin-polarised): 3 s on one H100 GPU.", "Our DFT code, r²SCAN single point with band energies (12 atoms, 189 k-points, bands at 14 k-points, with the density of states on a finer mesh, spin-polarised): 3.9 min on 4 vCPUs (Intel Xeon).", "Our DFT code, r²SCAN+SOC single point with band energies (12 atoms, 189 k-points, bands at 14 k-points, with a search for the band edges over many further k-points, with the density of states on a finer mesh): 28 min on 4 vCPUs (Intel Xeon).", "Together these used 3.0 vCPU-hours and 11 s of an H100."]}}